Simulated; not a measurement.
{"formula": "C16H13NO4S", "space_group": "P-1", "property": "refractive index and optical absorption", "method": {"name": "r²SCAN+rVV10 by independent particles, moved to HSE06's gap, without excitons, local fields, phonons or spin–orbit coupling", "program": "dft", "known_error": "In our tests on three crystals of molecules or rare-gas atoms the refractive index was 6 to 9% too high, partly because their relaxed cells are denser than the measured ones."}, "notes": ["Local fields, which are strong in a molecule or a molecular ion, would lower the index most along its bonds, and can halve the birefringence, though they hardly changed a carbonate's.", "The onsets rest on HSE06's gap, which is too narrow in such crystals, and leave out excitons, which lower a real edge and so take back much of that error, or reverse it. In our two tests, that gap lay 0.3 and 0.4 eV above the measured edge of absorption.", "Coordinates of k are in the reciprocal axes of the conventional cell.", "The remaining notes are on the crystal's structure and ground state.", "In a crystal of molecules, the gap in r²SCAN+rVV10 was typically 35 to 45% narrower than by G₀W₀ in our tests."], "structure": {"cell": {"a": 7.878, "b": 8.075, "c": 11.29, "alpha": 81.64, "beta": 86.56, "gamma": 70.79}, "sites": [["C", "2i", 0.0279, 0.0933, 0.2774], ["C", "2i", 0.0237, 0.7769, 0.541], ["C", "2i", 0.0864, 0.3543, 0.6423], ["C", "2i", 0.0885, 0.8401, 0.6305], ["C", "2i", 0.0947, 0.6487, 0.3579], ["C", "2i", 0.1543, 0.2231, 0.4598], ["C", "2i", 0.1844, 0.601, 0.9986], ["C", "2i", 0.2074, 0.0897, 0.2763], ["C", "2i", 0.2086, 0.295, 0.5548], ["C", "2i", 0.2232, 0.4198, 0.0273], ["C", "2i", 0.2682, 0.1542, 0.3658], ["C", "2i", 0.2785, 0.6642, 0.9044], ["C", "2i", 0.3529, 0.3045, 0.9621], ["C", "2i", 0.3938, 0.3061, 0.5544], ["C", "2i", 0.4098, 0.5508, 0.8389], ["C", "2i", 0.4463, 0.3697, 0.8687], ["H", "2i", 0.0663, -0.0084, 0.1174], ["H", "2i", 0.0859, 0.691, 0.0507], ["H", "2i", 0.1203, 0.4088, 0.7163], ["H", "2i", 0.1543, 0.3693, 0.1025], ["H", "2i", 0.2261, 0.8398, 0.6254], ["H", "2i", 0.2975, 0.0382, 0.2041], ["H", "2i", 0.383, 0.1631, 0.9854], ["H", "2i", 0.4061, 0.1531, 0.3618], ["H", "2i", 0.4113, 0.3725, 0.6277], ["H", "2i", 0.4212, 0.379, 0.47], ["H", "2i", 0.4867, 0.6018, 0.7691], ["H", "2i", 0.4949, 0.1743, 0.5629], ["H", "2i", 0.4482, 0.719, 0.18], ["O", "2i", 0.1428, 0.7148, 0.4531], ["O", "2i", 0.2121, 0.5972, 0.2843], ["O", "2i", 0.212, 0.9699, 0.9819], ["O", "2i", 0.3577, 0.9294, 0.7824], ["N", "2i", 0.0272, 0.9736, 0.8159], ["S", "2i", 0.2318, 0.8939, 0.8714]], "relaxed_in": "r²SCAN+rVV10", "starting_structure": "a measured one from the Crystallography Open Database"}, "values": {"refractive_index_at_long_wavelengths": 1.84, "electronic_permittivity": 3.4, "refractive_index_at_589_nm": 1.92, "refractive_index_at_589_nm_by_polarisation": {"at 47° from b": 1.7, "at 17° from a": 1.86, "at 31° from c": 2.17}, "birefringence_at_long_wavelengths": 0.375, "birefringence_at_589_nm": 0.467, "abbe_number": 13, "onset_of_direct_absorption_at_1_per_μm_eV": 3.56, "onset_above_band_gap_eV": 0.12, "onset_of_direct_absorption_at_10_per_μm_eV": 3.56, "direct_absorption_at_589_nm_per_μm": 0, "efficiency_of_an_ideal_solar_cell_0.5_μm_thick_by_direct_absorption_percent": 1.0}, "ground_state": {"method": "r²SCAN+rVV10", "program": "dft", "energy_above_hull_meV_per_atom": 225, "magnetic_order": "none"}, "notes_on_the_results": {"notes": ["Every transition is moved up by 0.69 eV, which makes the least direct gap 3.56 eV, as in HSE06. The band gap in HSE06 is 3.44 eV, and without phonons nothing is absorbed between the two.", "The transition across r²SCAN+rVV10's least direct gap, at a point near k = (0.22, −0.33, 0.09), is allowed: its Kane energy 2|p|²/m is 1.03 eV, as a mean over polarisations.", "Some polarisation reaches 1 per μm at 3.56 eV, and at 4.11 eV all of them do, a spread of 0.55 eV. The first polarisation lies at 30° from c and the last at 37° from a, 81° apart.", "Up to 11 eV, the mean ε₂, smoothed by 0.1 eV, has peaks of 3.2 at 3.7 eV, 2.7 at 4.1 eV, 4.7 at 5.8 eV and 0.94 at 8.5 eV.", "The remaining notes are on the crystal's structure and ground state.", "Its volume ends 6% smaller than in the measured structure from which it began. The calculation leaves out thermal and zero-point expansion."]}, "run_times": {"this_property": ["HSE06 single point with band energies (70 atoms, 18 k-points, bands at 8 k-points): 50 s on 32 vCPUs (Intel Xeon).", "r²SCAN+rVV10 single point with independent-particle optics (70 atoms, 32 k-points, 277 bands, k·p interpolation between the k-points): 59 s on 16 vCPUs (Intel Xeon).", "r²SCAN+rVV10 single point with independent-particle optics (70 atoms, 32 k-points, 1 k-point for the optics, 97 empty bands): 82 s on 16 vCPUs (Intel Xeon).", "Together these used 64 vCPU-minutes."]}}